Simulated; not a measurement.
{"formula": "Cu2HgSnS4", "space_group": "I-42m", "property": "core-level binding energy in X-ray photoemission", "of": {"line": "Cu 2p3/2"}, "method": {"name": "HSE06 without the valence electrons' spin–orbit coupling, with a core electron taken out of one atom in a supercell of 64 atoms, and the valence electrons relaxed (ΔSCF)", "program": "dft", "known_error": "In our tests without moments, this calculation in HSE06 put 15 measured lines of elements past Ti too low by 0.4 to 2.8 eV, so only differences between one element's crystals should be set against measurements."}, "notes": ["Counted from the valence band's top, an energy tells as much of that top as of the atom's charge, and a spectrum that is counted from the Fermi level would lie higher.", "The energies are the calculation's own, with no measured line to set their scale. In the supercell, the DFT code's search for a lower state of the electrons was off. Satellites, vibrations and surfaces are left out.", "The remaining notes are on the crystal's structure and ground state.", "r²SCAN puts Cu's and Ag's filled d levels too high, so such a compound's gap is typically 0.6 to 1.1 eV too narrow, and can close."], "caution": "Some of these results are doubtful; see the notes after them.", "values": {"binding_energy_from_the_valence_band_top_eV": null, "counted_from": "the valence band's top"}, "structure": {"cell": {"a": 5.587, "c": 10.931}, "sites": [["Cu", "4d", 0, 0.5, 0.25], ["Hg", "2a", 0, 0, 0], ["Sn", "2b", 0, 0, 0.5], ["S", "8i", 0.2399, 0.2399, 0.3588]], "relaxed_in": "r²SCAN", "starting_structure": "a calculated one from the Materials Project"}, "ground_state": {"method": "r²SCAN", "program": "dft", "energy_above_hull_meV_per_atom": 6, "magnetic_order": "none"}, "notes_on_the_results": {"notes": ["The hole leaves the supercell charged, and the permittivity with which that is corrected for couldn't be calculated. So the energies are too low, by up to about 1.5 eV in a supercell of the usual size, and aren't counted as this crystal's values. The range over the sites needs no such correction.", "These are the figures that aren't counted. Cu 929.34 eV.", "In HSE06 it has a gap of 0.7 eV on this calculation's k-points, where its ground state's own bands leave none. The zero is that of those few points."]}, "run_times": {"this_property": ["HSE06 single point (8 atoms, 128 k-points): 50 s on 16 vCPUs (AMD EPYC).", "HSE06 ΔSCF core-level binding energy from a ground state and a spin-polarised core-hole run (64 atoms, 9 k-points): 34 min on 32 vCPUs (AMD EPYC).", "r²SCAN single point, 2 runs (8 atoms): 3 s (72 k-points) and 5 s (128 k-points) on 4 vCPUs (AMD EPYC).", "r²SCAN ΔSCF core-level binding energy from a ground state and a spin-polarised core-hole run (64 atoms, 16 k-points): 1.9 min on 16 vCPUs (AMD EPYC).", "Together these used 19 vCPU-hours."]}}